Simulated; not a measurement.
{"formula": "Mg4MnB10", "space_group": "P6/mmm", "property": "Bader charges", "method": {"name": "r²SCAN, with Bader's analysis of the density", "program": "our DFT code", "known_error": "In our tests on over 100 crystals, our DFT code's and VASP's mean charges of an element differed by 0.01 e in the median, and by about 0.3 e at most, in perchlorates, where our DFT code's match a calculation with all the electrons."}, "notes": ["Sites are numbered by element in the order of the structure's list, and are given only where an element's atoms differ by 0.05 e or more.", "A Bader charge is not an oxidation state: in a salt it's usually smaller, and in an alloy it also counts how the atoms share the space.", "Our own script averages the atoms' charges, and gives any maximum of the density on a bond between two like atoms of a non-metal or metalloid to those atoms.", "Electrons between the atoms, as in an electride, count as an atom's unless the density has a maximum there.", "The remaining notes are on the crystal's structure and ground state.", "r²SCAN can give a metal moments that are too large, or that the real one lacks, and can choose the wrong order."], "caution": "The crystal's structure or ground state is in some doubt; see the notes after the results.", "structure": {"cell": {"a": 3.05, "c": 17.184}, "sites": [["Mg", "2e", 0, 0, 0.1941], ["Mg", "2e", 0, 0, 0.3978], ["Mn", "1a", 0, 0, 0], ["B", "2d", "1/3", "2/3", 0.5], ["B", "4h", "1/3", "2/3", 0.0896], ["B", "4h", "1/3", "2/3", 0.2951]], "relaxed_in": "r²SCAN", "starting_structure": "a calculated one, made by putting other elements into a structure from the Materials Project or the Crystallography Open Database and relaxing it with the learned potential PET-OMat"}, "values": {"mean_charges_e": {"Mg": 1.67, "Mn": 1.07, "B": -0.78}, "charges_of_unlike_sites_e": {"B1": -0.84, "B2": -0.67, "B3": -0.85}, "mean_basin_volumes_Å3": {"Mg": 4.9, "Mn": 8.8, "B": 11.0}}, "ground_state": {"method": "r²SCAN", "program": "our DFT code", "energy_above_hull_meV_per_atom": 26, "magnetic_order": "antiferromagnetic", "kind_of_order_is_decided_in_this_method": false}, "notes_on_the_results": {"notes": ["The remaining notes are on the crystal's structure and ground state.", "The magnetic order is undecided, since the lowest states are too close to rank with confidence."]}, "run_times": {"this_property": ["Our DFT code, r²SCAN single point with Bader charges (30 atoms, 512 k-points, spin-polarised): 31 s on 16 vCPUs (AMD EPYC)."]}}